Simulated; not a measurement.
{"formula": "Ir11Zn6B6", "space_group": "Pmmm", "property": "Bader charges", "method": {"name": "r²SCAN, with Bader's analysis of the density", "program": "our DFT code", "known_error": "In our tests on over 100 crystals, our DFT code's and VASP's mean charges of an element differed by 0.01 e in the median, and by about 0.3 e at most, in perchlorates, where our DFT code's match a calculation with all the electrons."}, "notes": ["Sites are numbered by element in the order of the structure's list, and are given only where an element's atoms differ by 0.05 e or more.", "A Bader charge is not an oxidation state: in a salt it's usually smaller, and in an alloy it also counts how the atoms share the space.", "Our own script averages the atoms' charges, and gives any maximum of the density on a bond between two like atoms of a non-metal or metalloid to those atoms.", "Electrons between the atoms, as in an electride, count as an atom's unless the density has a maximum there.", "The values leave out spin–orbit coupling."], "values": {"mean_charges_e": {"Ir": -0.48, "Zn": 0.69, "B": 0.2}, "charges_of_unlike_sites_e": {"Ir1": -0.47, "Ir2": -0.4, "Ir3": -0.66, "Ir4": -0.35, "Zn1": 0.51, "Zn2": 0.73, "Zn3": 0.65, "Zn4": 0.79, "B1": 0.16, "B2": 0.21}, "mean_basin_volumes_Å3": {"Ir": 16.5, "Zn": 10.2, "B": 6.1}}, "structure": {"cell": {"a": 2.868, "b": 8.595, "c": 11.345}, "sites": [["Ir", "1a", 0, 0, 0], ["Ir", "2r", 0, 0.5, 0.3186], ["Ir", "4u", 0, 0.1746, 0.3578], ["Ir", "4u", 0, 0.2891, 0.1238], ["Zn", "1d", 0.5, 0, 0.5], ["Zn", "1f", 0.5, 0.5, 0], ["Zn", "2p", 0.5, 0.3545, 0.5], ["Zn", "2s", 0.5, 0, 0.2098], ["B", "2o", 0.5, 0.1933, 0], ["B", "4v", 0.5, 0.3156, 0.2703]], "relaxed_in": "r²SCAN", "starting_structure": "a calculated one from the Materials Project"}, "ground_state": {"method": "r²SCAN", "program": "our DFT code", "energy_above_hull_meV_per_atom": 13, "magnetic_order": "none"}, "run_times": {"this_property": ["Our DFT code, r²SCAN single point with Bader charges (23 atoms, 288 k-points): 55 s on 16 vCPUs (Intel Xeon)."]}}